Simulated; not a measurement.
{"reaction": "Ru(hfac)2(CO)2 → Ru(hfac)2(CO) + CO", "what": "Loss of CO from dicarbonylbis(hexafluoroacetylacetonato)ruthenium as a neutral molecule, in the gas", "ligands": {"hfac": "hexafluoroacetylacetonato", "CO": "carbonyl"}, "about": "Each species is calculated as one uncharged molecule in vacuum, in its lowest form found, whatever its form in a real solid, liquid or vapour. Molecules are chosen to fill series, and some have never been made.", "series": ["Loss of CO from Ru(CO)2Z2 as a neutral molecule, in the gas"], "method": {"program": "The DFT code, in Gaussian basis sets, with all electrons and scalar relativity (X2C).", "structures": "Shapes, conformers and spins were searched with the learned potential OrbMol-v2. The lowest few of each spin were then relaxed in PBE0-D3(BJ), which also gave the harmonic vibrations. That used x2c-TZVPPall on C and H, and the energies' basis on other atoms.", "energies": "Single points on those structures, each with a search for lower electronic states, in x2c-TZVPPall (quadruple zeta from K on) with added diffuse functions, and with no counterpoise correction. Open shells are unrestricted, and so is a singlet where that lowers it. Each species has the spin that is lowest in ωB97M-V, which is the main method. ωB97M(2) is a double hybrid. Its second-order term can fail badly for a partly filled d shell, above all in the first row.", "thermal_terms": "An ideal gas at 1 bar, of rigid rotors with PBE0-D3(BJ)'s unscaled harmonic vibrations. The entropy of modes under about 100 cm⁻¹ is damped by Grimme's formula. Only one conformer counts, so entropies and free energies of floppy molecules are rough. All the methods share these terms, and the spin–orbit shift.", "charges_and_bond_orders": "Intrinsic charges and spin populations come from the DFT code's own form of intrinsic atomic orbitals, and bond orders are Wiberg–Mayer indices in similar orbitals.", "spin_orbit_coupling": "Its shift is that of self-consistent two-component PBE0, in a triple-zeta basis with spin–orbit core potentials on heavy atoms. A light degenerate radical has its first-order lowering instead, and a free F, Cl or Br atom has its hydride's shift plus that lowering (an atom's from the DFT code's built-in PBE atom)."}, "check_against_measurements": "On 25 measured binding enthalpies of neutral ligands (mostly CO on transition metals, and amines and ethers on group 13), ωB97M-V is off by a mean of 13 kJ/mol (12%), and misses the marks that were set beforehand. Its changes between like molecules are 52% off, and 23 of the 27 clear ones have the right sign. The other methods' mean errors are PBE0-D3(BJ) 14% (a miss), r²SCAN-D4 17% (a miss), ωB97M(2) 27% (a miss), CCSD(T) 9.9% on 18. CCSD(T)'s leaves out 2 cases with a free Cu atom or opposed spins, withheld by a rule made after this check showed that such values can be far off.", "check_of_the_search": "Of 139 random reactions that were searched again, with 2.5 times the effort and other random starts, 0 of 263 species and 2 of 32 saddles came out over 4 kJ/mol lower. The largest fall in a barrier was 41 kJ/mol (13%). The reaction enthalpies moved by a mean of 0.1 kJ/mol (0.04%). That leaves out 1 whose repeat hadn't ended.", "products_less_reactants": {"enthalpy_at_298_K_kJ_per_mol": {"ωB97M-V": 164.1, "PBE0-D3(BJ)": 178.7, "r²SCAN-D4": 201.8, "ωB97M(2)": 180.4}, "agreement": "The 4 values agree on its sign. They span 38 kJ/mol, or 23% of ωB97M-V's.", "its_parts_kJ_per_mol": {"ωB97M-V electronic energy": 172.1, "spin–orbit shift": -0.3, "PBE0-D3(BJ) zero-point energy": -10.6, "heating to 298 K": 2.9}, "PBE0-D3(BJ)_entropy_at_298_K_J_per_mol_K": 154, "ωB97M-V_Gibbs_energy_at_1_bar_kJ_per_mol": {"298 K": 118, "500 K": 86, "700 K": 54}, "D3(BJ)_dispersion's_part_of_PBE0's_value_kJ_per_mol": 8.9}, "the_broken_bond_in_PBE0-D3(BJ)": {"ligand": "CO", "distances_Å": {"Ru–C": 1.873}, "bond_order": 1.02, "relaxed_force_constant_N_per_m": 298, "ligand's_intrinsic_charge_e": 0.05, "ligand's_Bader_charge_e": -0.06, "electronic_energy_to_part_the_unrelaxed_fragments_kJ_per_mol": 227, "their_relaxation_afterwards_kJ_per_mol": {"the rest": -40, "the ligand": -1}}, "ceilings_on_the_rate": {"method": "A rough ceiling, as no path was searched: the equilibrium constant, times the rate at which the two products would rejoin if every collision of hard spheres 5 Å across did so, and at most kT/h. A barrier to rejoining, a change of spin or the need to line up makes the real rate lower, perhaps by powers of ten. It's the forward rate alone, in the high-pressure limit, so a small molecule at a reactor's pressure can be far slower, and a surface far faster. The rates aren't checked against measurements, and an error of 10 kJ/mol changes one 8-fold at 300 °C. The methods share their entropies, whose error can be tenfold too, and isn't in the spread.", "200 °C": {"log10_of_the_rate_per_s": {"ωB97M-V": -0.1, "PBE0-D3(BJ)": -1.7, "r²SCAN-D4": -4.3, "ωB97M(2)": -1.9}, "spread_across_methods_in_powers_of_ten": 4.2, "in_ωB97M-V": {"set_by": "the products' parting", "ΔH_kJ_per_mol": 163, "log10_of_the_prefactor_of_exp(−ΔH/RT)_per_s": 17.9}}, "300 °C": {"log10_of_the_rate_per_s": {"ωB97M-V": 3.0, "PBE0-D3(BJ)": 1.7, "r²SCAN-D4": -0.4, "ωB97M(2)": 1.6}, "spread_across_methods_in_powers_of_ten": 3.4, "in_ωB97M-V": {"set_by": "the products' parting", "ΔH_kJ_per_mol": 162, "log10_of_the_prefactor_of_exp(−ΔH/RT)_per_s": 17.8}}, "400 °C": {"log10_of_the_rate_per_s": {"ωB97M-V": 5.2, "PBE0-D3(BJ)": 4.1, "r²SCAN-D4": 2.3, "ωB97M(2)": 4.0}, "spread_across_methods_in_powers_of_ten": 2.9, "in_ωB97M-V": {"set_by": "the products' parting", "ΔH_kJ_per_mol": 161, "log10_of_the_prefactor_of_exp(−ΔH/RT)_per_s": 17.8}}}, "species": [{"species": "Ru(hfac)2(CO)2", "name": "dicarbonylbis(hexafluoroacetylacetonato)ruthenium", "formula": "C12H2F12O6Ru", "spin": "singlet", "spins_tried": ["singlet", "triplet", "quintet"], "starts_relaxed": {"by the learned potential": 46, "by DFT, until clearly higher": 8}, "in_PBE0-D3(BJ)": {"bonds_to_the_centre": [{"ligand": "hfac", "count": 2, "binds": "by 2 of its 2 possible donor atoms", "distances_Å": {"Ru–O": [2.042, 2.065]}, "sum_of_those_bonds'_orders": 0.71, "ligand's_intrinsic_charge_e": -0.5}, {"ligand": "CO", "count": 2, "distances_Å": {"Ru–C": 1.873}, "bond_order": 1.02, "relaxed_force_constant_N_per_m": 298, "ligand's_intrinsic_charge_e": 0.05}], "angles_degrees": {"C–Ru–C": [90], "C–Ru–O": [91, 93, 94, 176], "O–Ru–O": [83, 85, 91, 174]}, "centre's_charge_e": {"intrinsic": 0.91, "Bader": 1.38}, "dipole_moment_D": 0.66, "highest_filled_level_eV": -7.79, "orbital_gap_eV": 4.72, "zero_point_energy_kJ_per_mol": 405.6, "entropy_at_298_K_J_per_mol_K": 782, "strongest_harmonic_infrared_bands_[cm⁻¹,km/mol]": [[1203, 826], [1245, 943], [1284, 822], [2132, 748], [2186, 738]], "atoms_Å": "Ru 0.000 0.000 0.000; F 0.832 -3.707 2.801; C 1.061 -2.506 3.332; F 2.369 -2.272 3.288; F 0.690 -2.544 4.610; C 0.302 -1.434 2.532; O 0.705 -1.364 1.346; C -0.700 -0.713 3.172; C -1.465 0.262 2.544; C -2.543 0.994 3.358; F -3.742 0.785 2.817; F -2.587 0.592 4.627; F -2.303 2.304 3.348; O -1.409 0.661 1.357; H -0.891 -0.922 4.211; F -0.904 4.898 -1.844; C -1.164 3.606 -2.036; F -2.477 3.428 -1.927; F -0.801 3.294 -3.280; C -0.422 2.703 -1.037; O -0.717 1.494 -1.193; C 0.456 3.293 -0.134; C 1.195 2.575 0.799; C 2.130 3.340 1.748; F 1.782 3.103 3.012; F 3.385 2.930 1.576; F 2.095 4.656 1.550; O 1.216 1.338 0.999; H 0.567 4.364 -0.159; C -1.160 -1.244 -0.784; O -1.866 -1.996 -1.257; C 1.324 -0.474 -1.238; O 2.127 -0.761 -1.985"}}, {"species": "Ru(hfac)2(CO)", "name": "carbonylbis(hexafluoroacetylacetonato)ruthenium", "formula": "C11H2F12O5Ru", "spin": "singlet", "spins_tried": ["singlet", "triplet", "quintet"], "starts_relaxed": {"by the learned potential": 62, "by DFT, until clearly higher": 7}, "in_PBE0-D3(BJ)": {"bonds_to_the_centre": [{"ligand": "hfac", "count": 2, "binds": "by 2 of its 2 possible donor atoms", "distances_Å": {"Ru–O": [2.024, 2.025]}, "sum_of_those_bonds'_orders": 0.82, "ligand's_intrinsic_charge_e": -0.49}, {"ligand": "CO", "count": 1, "distances_Å": {"Ru–C": 1.781}, "bond_order": 1.42, "relaxed_force_constant_N_per_m": 437, "ligand's_intrinsic_charge_e": 0.06}], "angles_degrees": {"C–Ru–O": [95], "O–Ru–O": [87, 92, 170]}, "centre's_charge_e": {"intrinsic": 0.91, "Bader": 1.32}, "dipole_moment_D": 0.86, "highest_filled_level_eV": -7.44, "orbital_gap_eV": 4.19, "zero_point_energy_kJ_per_mol": 381.6, "entropy_at_298_K_J_per_mol_K": 738, "strongest_harmonic_infrared_bands_[cm⁻¹,km/mol]": [[1209, 920], [1242, 996], [1284, 868], [1666, 690], [2101, 700]], "atoms_Å": "Ru 0.000 0.000 0.000; F 2.278 3.960 1.070; C 0.962 4.081 0.912; F 0.515 4.947 1.820; F 0.730 4.592 -0.294; C 0.291 2.705 1.038; O 0.704 1.890 0.175; C -0.640 2.502 2.051; C -1.224 1.268 2.317; C -2.148 1.133 3.537; F -1.648 0.239 4.387; F -2.297 2.285 4.190; F -3.352 0.719 3.152; O -1.094 0.185 1.693; H -0.876 3.329 2.700; F 2.749 -2.433 -3.818; C 2.583 -1.276 -3.180; F 2.230 -0.357 -4.075; F 3.755 -0.921 -2.657; C 1.522 -1.366 -2.073; O 1.357 -0.271 -1.478; C 0.900 -2.588 -1.838; C 0.007 -2.801 -0.793; C -0.527 -4.222 -0.554; F -0.062 -5.095 -1.447; F -0.172 -4.642 0.658; F -1.856 -4.226 -0.627; O -0.440 -1.975 0.041; H 1.168 -3.425 -2.460; C -1.337 0.434 -1.094; O -2.195 0.712 -1.797"}}, {"species": "CO", "name": "carbon monoxide", "formula": "CO", "smiles": "[C-]#[O+]", "spin": "singlet"}], "run_times": ["search over shapes, conformers and spins, with the learned potential OrbMol-v2, 3 runs (2 to 33 atoms): 11 to 594 s each on 4 vCPUs (AMD EPYC, Intel Xeon).", "PBE0-D3(BJ) relaxations and vibrations, in the DFT code (33 atoms): 2,138 s on 32 vCPUs (AMD EPYC).", "single points in four functionals, with PBE0's charges and bond orders, in the DFT code (33 atoms): 312 s on 32 vCPUs (AMD EPYC).", "PBE0-D3(BJ) relaxations and vibrations, in the DFT code (31 atoms): 2,636 s on 16 vCPUs (AMD EPYC).", "single points in four functionals, with PBE0's charges and bond orders, in the DFT code (31 atoms): 678 s on 16 vCPUs (AMD EPYC).", "PBE0-D3(BJ) relaxations and vibrations, in the DFT code (2 atoms): 6 s on 4 vCPUs (AMD EPYC).", "single points in four functionals, with PBE0's charges and bond orders, in the DFT code (2 atoms): 9 s on 4 vCPUs (AMD EPYC).", "PBE0 single points without and with spin–orbit coupling, in the DFT code, 2 runs (31 to 33 atoms): 63 to 110 s each on 16 vCPUs (AMD EPYC).", "PBE0 single points without and with spin–orbit coupling, in the DFT code (2 atoms): 3 s on 4 vCPUs (AMD EPYC).", "PBE0-D3(BJ) single points of the two unrelaxed fragments, in the DFT code (31 atoms): 135 s on 16 vCPUs (AMD EPYC)."]}